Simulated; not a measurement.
{"material": "amorphous Fe₅₈B₃₅W₇", "nominal_atomic_percent": {"B": 35.0, "Fe": 58.0, "W": 7.0}, "how_its_cells_were_made": "The learned potential PET-OMat-S 1.0 cooled 4 melts of about 100 atoms (starting temperature 2500 to 2600 K) at 68 to 73 K/ps, with its pressure corrected to DFT's, to 45% of their starting temperature, and then to 300 K in a few ps. VASP, in r²SCAN at one k-point, with collinear spin from a ferromagnetic start, then relaxed each glass's atoms and volume at 0 K. So fast a quench leaves more disorder than a real glass has, and the composition may really crystallise or unmix.", "cell": "Number 1 of 4. One cell's values scatter about the glass's.", "atoms_in_the_cell": {"B": 34, "Fe": 57, "W": 7}, "structure": {"method": "A learned potential's quench, relaxed in r²SCAN by VASP.", "cubic_cell_side_angstrom": 9.879, "positions_angstrom": {"B": [[4.07, 0.71, 0.08], [4.25, 4.42, 8.56], [6.33, 3.28, 5.17], [0.84, 2.41, 5.54], [1.87, 3.83, 5.73], [4.99, 2.19, 5.36], [9.22, 1.79, 4.77], [3.23, 7.5, 8.55], [4.85, 6.45, 1.01], [7.9, 3.72, 0.63], [1.27, 5.13, 9.38], [8.93, 9.83, 5.62], [5.72, 8.48, 3.57], [7.19, 9.13, 2.98], [7.47, 4.7, 7.62], [0.48, 7.77, 0.79], [6.68, 8.41, 9.24], [9.7, 0.77, 1.6], [3.34, 6.01, 1.89], [9.11, 5.8, 2.87], [2.92, 1.59, 8.8], [6.54, 4.05, 1.82], [2.08, 5.07, 1.15], [3.32, 9.54, 1.32], [9.13, 7.38, 7.93], [3.28, 6.24, 3.9], [6.69, 7.31, 6.19], [8.17, 0.88, 8.67], [1.39, 7.1, 6.33], [1.17, 1.54, 8.69], [6.2, 6.79, 9.73], [9.58, 6.26, 1.17], [3.18, 6.58, 5.85], [4.55, 1.41, 3.69]], "Fe": [[1.31, 6.51, 2.69], [5.22, 5.71, 3.02], [1.58, 5.71, 4.99], [6.22, 4.75, 9.43], [5.69, 3.51, 7.19], [9.76, 7.84, 4.66], [4.38, 4.24, 1.13], [4.59, 9.76, 5.08], [6.8, 1.26, 6.55], [9.16, 5.95, 6.38], [2.44, 7.72, 0.74], [7.5, 2.8, 8.61], [2.53, 9.43, 8.86], [2.94, 0.26, 3.29], [9.49, 2.21, 0.04], [8.49, 7.57, 9.83], [1.08, 7.11, 8.65], [5.61, 8.76, 7.27], [2.01, 1.06, 6.88], [4.39, 1.05, 7.22], [6.35, 7.81, 1.63], [4.64, 2.57, 9.22], [9.01, 5.04, 9.13], [9.46, 1.34, 7.14], [3.29, 5.83, 9.56], [6.62, 1.19, 4.03], [4.92, 7.3, 5.03], [2.97, 2.21, 4.75], [0.56, 8.81, 6.92], [1.8, 0.95, 0.78], [7.56, 5.74, 1.41], [0.05, 9.53, 9.42], [0.55, 3.54, 7.63], [1.1, 9.06, 2.41], [7.09, 9.05, 5.2], [0.14, 4.33, 1.51], [5.32, 3.21, 3.28], [8.26, 3.34, 6.14], [3.6, 2.08, 1.89], [8.02, 9.06, 7.5], [2.22, 5.34, 7.36], [2.02, 3.28, 9.87], [7.4, 4.44, 3.75], [7.25, 6.67, 7.97], [2.62, 4.25, 3.02], [5.26, 0.18, 2.14], [6.21, 2.23, 0.94], [4.66, 8.49, 0.01], [8.91, 7.89, 2.31], [6.64, 5.3, 5.8], [1.01, 0.35, 4.89], [3.15, 8.47, 6.76], [3.92, 7.93, 2.68], [8.91, 0.15, 3.5], [3.21, 3.13, 7.29], [6.03, 0.55, 8.99], [2.33, 8.1, 4.54]], "W": [[8.29, 2.48, 2.47], [1.01, 2.08, 2.97], [4.09, 4.57, 5.29], [9.85, 4.14, 4.28], [7.72, 0.09, 0.92], [4.82, 6.26, 7.43], [7.39, 6.9, 4.0]]}}, "density": {"method": "The volume that VASP's r²SCAN gave after the learned potential's quench.", "known_error": "Against 31 measured amorphous metals it was 3% high on average, and its root-mean-square error in a change was 9%.", "g_per_cm3": 8.33}}